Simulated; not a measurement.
{"material": "Pnma Cr₃C(010) on P-3m1 Sb₂Te(0001)", "family": "joints between two conductors", "design": {"substrate": "Sb2Te", "film": "Cr3C", "fit": 1}, "method": "One abrupt interface between two stoichiometric slabs in vacuum, at 0 K, with the film strained to the substrate. Indices are on the axes of each space group's standard setting. Each crystal was relaxed beforehand in r²SCAN+rVV10 in VASP. The learned potential PET-MAD ranked its faces and endings, and with D3 chose the arrangement, and but for magnetic metals and some other magnets set the film's thinning and inner displacements and each slab's far face, which DFT holds as they are. r²SCAN+rVV10 in our DFT code (PAW, 480 eV, dipole correction) relaxed up to 6 Å on each side of the interface, and the same atoms of each slab alone, for up to three pairs of endings. The values are those of the pair with the highest work of separation less the cost of its two cuts, which is the potential's less what the bare slabs gain in DFT.", "check_against_measurements": {"summary": "The works were compared with published values for 30 pairs. The 6 pairs of solid elements, whose values rest on estimated surface energies, were 0.27 J/m² off (root mean square), but the 24 of a metal on a carbide, nitride or boride, mostly measured as liquid drops and then raised by 28% (the median by which the solid metals' calculated surface energies exceed their liquids' measured surface tensions), were 1.3 J/m² too high on average, and their differences hardly beat predicting none (1.15 against 1.26 J/m²). The work functions of 41 faces, nearly all of elements, were 0.31 eV off, and 0.11 eV too low on average. Works between other compounds, and the distance, are unchecked. About a fifth of the library was added after this comparison: most of its magnets, ordered alloys and semimetals, every crystal of over 24 atoms, and those with Pr, Nd or a noble gas.", "properties": {"work of separation": {"bar": "missed, with an error in a change of 1.18 J/m², against a bar of 0.45 and 1.44 for predicting no change", "least_change_taken_as_resolved": "1.45 J/m²"}, "contact potential": {"bar": "missed, with an error in a change of 0.41 eV, against a bar of 0.30 and 0.82 for predicting no change", "least_change_taken_as_resolved": "0.45 eV"}}}, "warnings": ["Nothing tests how far the two crystals would react in time, or whether this interface could be grown. Other faces, endings or oxygen contents can give very different values."], "caution": "Some of these results are doubtful; see the notes after them.", "substrate": {"formula": "Sb2Te", "space_group": "P-3m1", "lattice_lengths_A": [4.316, 4.316, 17.768], "face": "(0001)", "cells_in_the_ending": 1, "outer_planes_before_relaxing": "Sb, Sb at 1.5 Å", "on_the_relaxed_bare_face": "each element's outermost atom lies at a depth of 0.0 Å for Sb and 7.9 Å for Te", "bare_work_function_eV": 4.34}, "film": {"formula": "Cr3C", "space_group": "Pnma", "lattice_lengths_A": [5.187, 6.558, 4.47], "face": "(010)", "cells_in_the_ending": 1, "outer_planes_before_relaxing": "Cr₂, Cr₂ at 0.7 Å, Cr₂C₂ at 2.0 Å", "on_the_relaxed_bare_face": "each element's outermost atom lies at a depth of 0.0 Å for Cr and 2.0 Å for C", "note": "The lattice lengths are the unstrained crystal's, and the bare levels the strained film's.", "bare_work_function_eV": 4.47}, "fit": "3 cells of Cr₃C(010) on 4 of Sb₂Te(0001), with [001] along [11-20], in 64.5 Å² and 132 atoms; the film is strained by −3.5% and −3.9% in the plane and +4.1% along its normal", "values": {"work_of_separation_J_per_m2": 2.78, "shortest_distance_across_A": 2.59, "contact_potential_eV": 0.13}, "standard_errors": {"contact_potential_eV": 0.08}, "definitions": {"work_of_separation_J_per_m2": "The energy to part the interface into two relaxed slabs, with the film still strained.", "shortest_distance_across_A": "The shortest distance between an atom of the substrate and one of the film.", "contact_potential_eV": "The film's work function less the substrate's, on the bare faces that join.", "standard_errors": "Rough allowances for tied endings, a field in a slab, charge in r²SCAN's bands or a semimetal's gap on the k-mesh. They aren't statistical, and leave out the method's own error."}, "search": ["the learned potential PET-MAD, with D3's dispersion, relaxed 96 placings of 6 pairs of endings, and has a work of separation of 2.86 J/m² for this one", "Sb₂Te ends, before relaxing and in one cell of its face, in Sb, Sb at 1.5 Å", "Cr₃C ends, before relaxing and in one cell of its face, in Cr₂, Cr₂ at 0.7 Å, Cr₂C₂ at 2.0 Å"], "other_endings": ["in the same DFT with Cr₃C ending in Cr₂, Cr₂C₂ at 1.3 Å, Cr₂ at 2.6 Å, which ranks 0.47 J/m² behind: contact potential −0.15 eV and work of separation 2.78 J/m², with a bare work function of 4.19 eV for Cr₃C and Cr–Sb nearest across (its joined cell's furthest atom, of Sb, moved 3.33 Å; less sure, for a rearranged joined cell)"], "bonding": "shortest distance across 2.59 Å (Cr–Sb, the film's atom first); contacts within 1.17 times their covalent radii and 0.7 Å of both atoms' shortest: Cr–Sb 38.7 per nm² at 2.59–3.06 Å", "structure": {"cell_A": [[4.316, 0.0, 0.0], [0.0, 14.95, 0.0], [0.0, 0.0, 43.2]], "symbols": "Te Sb Te Sb Te Sb Sb Sb Sb Te Sb Te Sb Te Sb Sb Sb Sb Te Sb Te Sb Te Sb Sb Sb Sb Te Sb Te Sb Te Sb Sb Sb Sb Cr Cr C C Cr Cr Cr Cr Cr Cr C C Cr Cr Cr Cr Cr Cr C C Cr Cr Cr Cr Cr Cr C C Cr Cr Cr Cr Cr Cr C C Cr Cr Cr Cr Cr Cr C C Cr Cr Cr Cr Cr Cr C C Cr Cr Cr Cr Cr Cr C C Cr Cr Cr Cr Cr Cr C C Cr Cr Cr Cr Cr Cr C C Cr Cr Cr Cr Cr Cr C C Cr Cr Cr Cr Cr Cr C C Cr Cr Cr Cr", "substrate_atoms": 36, "positions_from_the_learned_potential_A": [[0.0, 2.49, 6.98], [2.16, 1.25, 8.66], [0.0, 0.0, 10.62], [0.0, 2.49, 12.54], [2.16, 1.25, 14.23], [0.0, 0.0, 16.78], [4.21, 2.47, 18.37], [2.19, 1.45, 20.31], [4.04, 1.34, 22.57], [2.16, 6.23, 6.98], [0.0, 4.99, 8.66], [2.16, 3.74, 10.62], [2.16, 6.23, 12.54], [0.0, 4.98, 14.23], [2.16, 3.74, 16.78], [2.18, 6.18, 18.31], [0.07, 4.92, 20.35], [2.32, 4.02, 22.25], [0.0, 9.97, 6.98], [2.16, 8.73, 8.66], [0.0, 7.48, 10.62], [0.0, 9.97, 12.54], [2.16, 8.72, 14.23], [0.0, 7.48, 16.78], [0.01, 9.95, 18.29], [1.7, 8.54, 21.25], [3.9, 6.93, 22.42], [2.16, 13.71, 6.98], [0.0, 12.46, 8.66], [2.16, 11.21, 10.62], [2.16, 13.7, 12.54], [0.0, 12.46, 14.23], [2.16, 11.21, 16.78], [2.16, 13.77, 18.34], [2.52, 13.67, 22.36], [3.39, 10.88, 22.38], [3.68, 11.12, 36.22], [2.68, 13.61, 36.22], [0.14, 12.9, 36.14], [1.91, 0.45, 36.14], [0.57, 14.48, 35.1], [1.47, 11.98, 35.1], [3.62, 12.62, 34.21], [2.75, 0.16, 34.21], [0.6, 0.92, 32.94], [1.45, 13.38, 32.94], [3.94, 14.13, 32.93], [2.43, 11.64, 32.93], [2.78, 0.17, 31.62], [3.6, 12.62, 31.62], [1.44, 11.96, 30.83], [0.61, 14.45, 30.83], [3.61, 11.23, 29.52], [2.76, 13.72, 29.52], [0.29, 12.95, 29.52], [1.77, 0.5, 29.52], [0.57, 14.47, 28.22], [1.46, 12.0, 28.22], [3.61, 12.62, 27.33], [2.75, 0.17, 27.34], [0.59, 0.95, 26.06], [1.44, 13.36, 26.09], [3.9, 14.13, 26.02], [2.45, 11.58, 26.02], [2.74, 0.24, 24.75], [3.51, 12.62, 24.73], [1.25, 11.73, 24.07], [0.64, 14.32, 24.07], [3.68, 6.14, 36.22], [2.68, 8.63, 36.22], [0.14, 7.92, 36.14], [1.91, 10.41, 36.14], [0.57, 9.49, 35.1], [1.47, 7.0, 35.1], [3.62, 7.63, 34.21], [2.75, 10.13, 34.21], [0.6, 10.89, 32.94], [1.45, 8.4, 32.94], [3.94, 9.15, 32.93], [2.43, 6.66, 32.93], [2.78, 10.13, 31.62], [3.6, 7.64, 31.62], [1.44, 6.98, 30.83], [0.61, 9.47, 30.83], [3.61, 6.24, 29.52], [2.76, 8.74, 29.52], [0.29, 7.97, 29.52], [1.77, 10.46, 29.52], [0.6, 9.48, 28.23], [1.47, 6.98, 28.25], [3.62, 7.63, 27.49], [2.72, 10.17, 27.43], [0.59, 10.87, 26.08], [1.5, 8.42, 26.11], [3.97, 9.15, 26.33], [2.49, 6.69, 26.12], [2.87, 9.95, 24.81], [3.8, 7.72, 24.95], [1.74, 7.27, 24.01], [0.98, 9.47, 23.63], [3.68, 1.15, 36.22], [2.68, 3.64, 36.22], [0.14, 2.94, 36.14], [1.91, 5.43, 36.14], [0.57, 4.51, 35.1], [1.47, 2.02, 35.1], [3.62, 2.65, 34.21], [2.75, 5.14, 34.21], [0.6, 5.9, 32.94], [1.45, 3.41, 32.94], [3.94, 4.16, 32.93], [2.43, 1.67, 32.93], [2.78, 5.15, 31.62], [3.6, 2.66, 31.62], [1.44, 1.99, 30.83], [0.61, 4.49, 30.83], [3.61, 1.26, 29.52], [2.76, 3.75, 29.52], [0.29, 2.99, 29.52], [1.77, 5.48, 29.52], [0.59, 4.49, 28.22], [1.47, 2.0, 28.22], [3.63, 2.67, 27.4], [2.76, 5.17, 27.41], [0.63, 5.95, 26.1], [1.48, 3.45, 26.1], [3.95, 4.23, 26.15], [2.47, 1.71, 26.08], [2.69, 5.19, 24.81], [3.72, 2.79, 24.83], [1.66, 2.21, 24.05], [0.48, 4.79, 24.02]], "relaxed_positions_A": [[0.0, 2.49, 6.98], [2.16, 1.25, 8.66], [0.0, 0.0, 10.62], [0.0, 2.49, 12.54], [2.16, 1.25, 14.23], [0.0, 0.0, 16.78], [4.27, 2.44, 18.49], [2.1, 1.32, 20.36], [4.29, 1.48, 22.92], [2.16, 6.23, 6.98], [0.0, 4.99, 8.66], [2.16, 3.74, 10.62], [2.16, 6.23, 12.54], [0.0, 4.98, 14.23], [2.16, 3.74, 16.78], [2.15, 6.2, 18.27], [-0.1, 5.0, 20.43], [2.05, 3.75, 21.9], [0.0, 9.97, 6.98], [2.16, 8.73, 8.66], [0.0, 7.48, 10.62], [0.0, 9.97, 12.54], [2.16, 8.72, 14.23], [0.0, 7.48, 16.78], [0.0, 9.96, 18.32], [1.97, 8.38, 21.86], [4.32, 6.48, 23.01], [2.16, 13.71, 6.98], [0.0, 12.46, 8.66], [2.16, 11.21, 10.62], [2.16, 13.7, 12.54], [0.0, 12.46, 14.23], [2.16, 11.21, 16.78], [2.16, 13.7, 18.3], [2.98, 13.73, 22.91], [3.87, 10.85, 22.79], [4.22, 11.14, 36.68], [3.22, 13.63, 36.67], [0.68, 12.92, 36.6], [2.44, 0.46, 36.59], [1.11, 14.5, 35.55], [2.01, 12.0, 35.55], [4.15, 12.64, 34.67], [3.29, 0.18, 34.67], [1.14, 0.94, 33.39], [1.99, 13.4, 33.39], [4.48, 14.15, 33.39], [2.97, 11.66, 33.39], [3.31, 0.19, 32.07], [4.14, 12.64, 32.07], [1.98, 11.98, 31.29], [1.15, 14.47, 31.29], [4.15, 11.25, 29.97], [3.29, 13.74, 29.97], [0.83, 12.97, 29.97], [2.31, 0.52, 29.97], [1.15, 14.46, 28.68], [1.98, 12.01, 28.69], [4.11, 12.65, 27.77], [3.33, 0.18, 27.86], [1.14, 0.95, 26.53], [1.95, 13.39, 26.54], [4.4, 14.17, 26.47], [3.01, 11.61, 26.44], [3.17, 0.3, 25.25], [4.1, 12.67, 25.16], [1.82, 11.84, 24.57], [1.01, 14.61, 24.52], [4.22, 6.16, 36.68], [3.22, 8.64, 36.67], [0.68, 7.94, 36.6], [2.44, 10.43, 36.59], [1.11, 9.51, 35.55], [2.01, 7.02, 35.55], [4.15, 7.65, 34.67], [3.29, 10.14, 34.67], [1.14, 10.91, 33.39], [1.99, 8.41, 33.39], [4.48, 9.16, 33.39], [2.97, 6.67, 33.39], [3.31, 10.15, 32.07], [4.14, 7.66, 32.07], [1.98, 6.99, 31.29], [1.15, 9.49, 31.29], [4.15, 6.26, 29.97], [3.29, 8.75, 29.97], [0.83, 7.99, 29.97], [2.31, 10.48, 29.97], [1.16, 9.5, 28.68], [1.97, 6.98, 28.69], [4.13, 7.65, 27.92], [3.29, 10.21, 27.87], [1.14, 10.9, 26.53], [2.03, 8.44, 26.57], [4.51, 9.17, 26.79], [3.03, 6.69, 26.53], [3.41, 9.97, 25.24], [4.31, 7.77, 25.39], [2.23, 7.3, 24.43], [1.5, 9.54, 24.12], [4.22, 1.17, 36.68], [3.22, 3.66, 36.67], [0.68, 2.96, 36.6], [2.44, 5.45, 36.59], [1.11, 4.53, 35.55], [2.01, 2.04, 35.55], [4.15, 2.67, 34.67], [3.29, 5.16, 34.67], [1.14, 5.92, 33.39], [1.99, 3.43, 33.39], [4.48, 4.18, 33.39], [2.97, 1.69, 33.39], [3.31, 5.17, 32.07], [4.14, 2.67, 32.07], [1.98, 2.01, 31.29], [1.15, 4.5, 31.29], [4.15, 1.28, 29.97], [3.29, 3.77, 29.97], [0.83, 3.01, 29.97], [2.31, 5.5, 29.97], [1.15, 4.52, 28.67], [1.98, 2.0, 28.67], [4.16, 2.71, 27.88], [3.34, 5.19, 27.83], [1.17, 5.98, 26.54], [2.04, 3.47, 26.56], [4.51, 4.22, 26.56], [2.97, 1.72, 26.66], [3.26, 5.17, 25.22], [4.24, 2.66, 25.34], [2.15, 2.41, 24.36], [1.14, 4.57, 24.5]], "largest_force_eV_per_A": 0.113}, "notes_on_the_results": {"warnings": ["Sb₂Te has few states at its Fermi level, which its faces, strain or doping can therefore move, and it's calculated without spin–orbit coupling. On this k-mesh its slab shows a gap of 0.16 eV, within which that level is unsure, and the standard errors allow half of it.", "The joined cell has rearranged, moving an atom of Sb in Sb₂Te by 2.9 Å, and another search could end elsewhere."]}, "run_times": ["structure search with the learned potential PET-MAD and D3 (132 atoms): 446 s on 16 vCPUs (AMD EPYC).", "r²SCAN+rVV10 relaxation of a slab in our DFT code, 6 runs (36 to 132 atoms): 36 to 1,622 s each on 16 vCPUs (AMD EPYC, Intel Xeon).", "r²SCAN+rVV10 single point of a slab in our DFT code, 2 runs (132 atoms): 446 to 564 s each on 60 vCPUs (Intel Xeon).", "r²SCAN+rVV10 single point of a slab in our DFT code, 3 runs (36 to 96 atoms): 83 to 436 s each on 16 vCPUs (Intel Xeon)."]}